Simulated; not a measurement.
{"formula": "Ni5Ga3", "space_group": "Cmmm", "property": "surface energy and work function", "of": {"face": "(0 1 0)", "terminations": ["Ga, with 2 Ni at 0.23 Å beneath it as cut", "Ni3Ga, with Ga at 1.63 Å beneath it as cut"]}, "method": {"name": "r²SCAN on a slab", "program": "dft", "known_error": "In our r²SCAN tests, work functions were 0.2 eV too low on average and up to 0.7 (37 faces of 16 crystals), and five elements' mean surface energies within 21% of measurement; compounds' are untested."}, "notes": ["The slab has no spin, so any moment that Ni would take up at the face is left out.", "The surface stress is rough: in our test on one face of a metal, it went from 0.8 to 1.9 N/m with the mesh and the thickness.", "The cut breaks 32.3 Ni–Ga (2.46 to 2.58 Å), 24.3 Ni–Ni (2.50 to 2.63 Å) and 8.1 Ga–Ga (2.79 Å) bonds per nm², for the two new faces together.", "The slab's two sides differ, so its energy and stress are their means, and any pair of numbers is in the order of the terminations.", "The slab is bare and stoichiometric. A learned potential (PET-OMat) chose its cut and starting positions, from which r²SCAN relaxed it, with its middle held. A reconstruction may have been missed, and no other thickness was tried."], "structure": {"cell": {"a": 6.686, "b": 7.436, "c": 3.699}, "sites": [["Ni", "2a", 0, 0, 0], ["Ni", "4e", 0.25, 0.25, 0], ["Ni", "4h", 0.2749, 0, 0.5], ["Ga", "2b", 0.5, 0, 0], ["Ga", "4j", 0, 0.219, 0.5]], "relaxed_in": "r²SCAN", "starting_structure": "a measured one from the Crystallography Open Database", "slab": {"atoms": 24, "thickness_A": 11.2, "surface_cell": {"a": 3.7, "b": 6.69, "gamma": 90.0}}}, "values": {"mean_surface_energy_J_per_m2": 1.88, "work_function_eV": [4.65, 4.64], "mean_tensile_surface_stress_averaged_over_directions_N_per_m": 2.7, "outer_atoms_move_out_from_slab_middle_A": [{"Ga": 0.08}, {"Ni": -0.14, "Ga": 0.25}]}, "ground_state": {"method": "r²SCAN", "program": "dft", "energy_above_hull_meV_per_atom": 0, "magnetic_order": "none"}, "notes_on_the_results": {"notes": ["Another cut of this face gives 1.86 J/m²."]}, "run_times": {"this_property": ["The learned potential PET-OMat, first guess at the structure, which DFT may not use (8 atoms): 10 s on 4 vCPUs (Intel Xeon).", "The learned potential PET-OMat, screening and relaxations of candidate slabs, 3 runs (at most 112 atoms): from 41 s (1 face) to 3.0 min (12 faces) on 16 vCPUs, summing to 4.6 min.", "r²SCAN relaxation in a fixed cell, 5 runs (cell with vacuum): from 36 s (24 atoms, 60 k-points, 5 steps) to 74 s (48 atoms, 40 k-points, 5 steps) on 16 vCPUs (AMD EPYC), summing to 4.0 min.", "r²SCAN single point, 7 runs: from 18 s (8 atoms, 2,310 k-points) to 82 s (48 atoms, 88 k-points, cell with vacuum) on 16 vCPUs (AMD EPYC), summing to 5.6 min.", "r²SCAN single point, 2 runs (8 atoms): 33 s (2,430 k-points) and 72 s (2,464 k-points) on 4 vCPUs (Intel Xeon 6975P-C).", "r²SCAN single point (16 atoms, 1,232 k-points): 49 s on 16 vCPUs (AMD EPYC).", "Together these used 4.2 vCPU-hours.", "These runs were for 5 cuts of its faces together."]}}